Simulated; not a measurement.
{"formula": "U3ZrSb5", "space_group": "P6_3/mcm", "property": "vacancy", "of": {"defect": "U vacancy", "charge": 0}, "method": {"name": "r²SCAN+rVV10 supercell, relaxed in a fixed cell", "program": "dft", "known_error": "In 25 pure metals the vacancy's energy was 0.3 eV from the measured one on average and up to 1.1 eV off; no alloy or metallic compound was checked, and of magnetic compounds only two oxides, whose O vacancies were 0.3 and 0.9 eV too high."}, "notes": ["The values leave out spin–orbit coupling.", "The remaining notes are on the crystal's structure and ground state.", "A partly filled 5f shell has several states in r²SCAN, and a calculation can end in one that is up to 0.1 eV per atom above the lowest, with another gap and another ranking of the magnetic orders. In our tests, r²SCAN's volumes for metals with moments on uranium ran from 4% too small to 7% too large.", "DFT can miss strong correlation in the 5f bands of uranium, so the real states at the Fermi level may be quite different.", "r²SCAN+rVV10 can give a metal moments that are too large, or that the real one lacks, and can choose the wrong order."], "caution": "Some of these results are doubtful; see the notes after them.", "values": {"formation_energy_with_its_atom_put_in_its_element_eV": null, "element_as": null, "change_of_net_moment_muB": null}, "structure": {"cell": {"a": 9.331, "c": 6.21}, "sites": [["U", "6g", 0.3868, 0, 0.25], ["Zr", "2b", 0, 0, 0], ["Sb", "4d", "1/3", "2/3", 0], ["Sb", "6g", 0.7309, 0, 0.25]], "relaxed_in": "r²SCAN+rVV10", "starting_structure": "a calculated one from the Materials Project"}, "ground_state": {"method": "r²SCAN+rVV10", "program": "dft", "energy_above_hull_meV_per_atom": 0, "magnetic_order": "antiferromagnetic", "kind_of_order_is_decided_in_this_method": false}, "notes_on_the_results": {"notes": ["Those differ slightly, which adds to the error of any difference between the runs, and can by itself fail a check.", "Its energy isn't settled. Its run on the final, finer k-points didn't finish, which leaves only its energy on the relaxation's. In a supercell of 72 atoms that repeats every 11.2 Å, the calculation gave 2.35 eV for the vacancy on U, against α-U (space group Cmcm). The vacancy is set against the supercell relaxed without it, which lies 0.08 eV under the undistorted crystal. The cell's net moment changed by 3.05 μB. A lone vacancy's energy in this crystal may be very different, so nothing here counts as a value. A learned potential (PET-OMat) gave DFT its first guess.", "The remaining notes are on the crystal's structure and ground state.", "The ground state's moments on uranium are the spins alone, without the orbital moments that spin–orbit coupling brings. The real moments on uranium, and their order, may be quite different, and in many such metals they vanish.", "The magnetic order is undecided, since the lowest states are too close to rank with confidence.", "In its magnetic order, a distortion shifts atoms by up to 0.01 Å, which is averaged out in the structure that is given."]}, "run_times": {"this_property": ["The learned potential PET-OMat, relaxations of a supercell with a vacancy (71 atoms, 3 defect positions): 34 s on 16 vCPUs (AMD EPYC).", "r²SCAN+rVV10 relaxation in a fixed cell, with its SCF unconverged, 2 runs (71 atoms, 16 k-points, spin-polarised, 2 steps): 2.5 h each on 16 vCPUs (AMD EPYC).", "r²SCAN+rVV10 relaxation in a fixed cell, 2 runs (71 atoms, 16 k-points, spin-polarised): 4.4 h (5 steps) and 4.9 h (3 steps) on 32 vCPUs (Intel Xeon).", "r²SCAN+rVV10 relaxation in a fixed cell (71 atoms, 16 k-points, spin-polarised, 7 steps): 3.9 h on 16 vCPUs (AMD EPYC).", "r²SCAN+rVV10 single point, 3 runs (spin-polarised): from 11 min (36 atoms, 32 k-points) to 76 min (71 atoms, 16 k-points) on 16 vCPUs (AMD EPYC), summing to 2.2 h.", "r²SCAN+rVV10 single point, 2 runs (71 atoms, 16 k-points, spin-polarised): 2.1 to 2.8 h each on 32 vCPUs.", "r²SCAN+rVV10 single point, with its SCF unconverged, 2 runs (71 atoms, 16 k-points, spin-polarised): 57 to 63 min each on 16 vCPUs (AMD EPYC).", "r²SCAN+rVV10 single point, unfinished, 3 runs (71 atoms, 96 k-points, spin-polarised): 5.0 h each on 32 vCPUs, summing to 15 h.", "r²SCAN+rVV10 relaxation in a fixed cell (72 atoms, 16 k-points, spin-polarised, 4 steps): 14 min on 16 vCPUs (Intel Xeon).", "r²SCAN+rVV10 single point (72 atoms, 16 k-points, spin-polarised): 5.4 min on 16 vCPUs (AMD EPYC).", "Together these used 1149 vCPU-hours.", "Its runs, timed or not, include those on the perfect crystal, but not any shared ones behind its element's energy."]}}